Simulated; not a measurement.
{"series": "A free film of polar orthorhombic (Pca2₁) Hf0.5Zr0.5O2 with (101) faces, 8 layers of cations thick, at its crystal's own lattice, with n × (OH⁻ added on the polarisation's positive face and H⁺ added on its negative one) in the cell", "what_changes": "the number n", "about": "These values are gathered from the members' own records, and the series may have further members that aren't given here. A pair of members is compared in the methods that have both. The methods disagree on it if two put it in opposite orders, each by more than any stated margin, and it's otherwise too close to tell if one is within that margin. Signs are counted likewise. A percentage is null where the mean size is within the margin. Agreement between methods doesn't show that they're right.", "quantities": [{"quantity": "the film's energy over the compound's usual crystal, against free H2O at 0 K, in meV per cation", "methods_and_checks": ["Single points, in VASP unless another code is named, on r²SCAN+rVV10 structures that the learned potential PET-MAD searched, at 0 K with static nuclei. One-shot HSE06 is HSE06's energy and levels on r²SCAN+rVV10's orbitals, without self-consistency. It hasn't been checked against measurements. A search with twice the effort, from another seed, found a lower form, by over 0.02 J/m², in 3 of 34 films with an ending or moved ions that keep their phase. The largest gain was 0.09 J/m², or 8% of their mean surface energy. The records give the forms so found, but a film with no such start may have missed as much."], "members": [{"member": "n = 1", "note": "The bare film that its change counts from is only metastable, 0.21 J/m² over one that has left the phase, in r²SCAN+rVV10.", "r²SCAN+rVV10": 459.3, "r²SCAN": 416.0, "PBEsol": 397.4, "LDA": 432.5, "one-shot HSE06": 410.1, "HSE06": 409.3}, {"member": "n = 2", "note": "A film that we count as having left this phase is 0.15 J/m² lower in r²SCAN+rVV10. Its faces have over 11 μC/cm² of uncancelled charge. Any faces with which it leaves its phase are passed over, so its faces needn't be those that it has at other thicknesses. The bare film that its change counts from is only metastable, 0.21 J/m² over one that has left the phase, in r²SCAN+rVV10. It seems to have split into two opposed polar domains, so no shift is given.", "r²SCAN+rVV10": 417.9, "r²SCAN": 386.5, "PBEsol": 361.7, "LDA": 372.7, "one-shot HSE06": 394.1}], "agreement": {"margin": 3.0, "all methods": {"on_each_member's_sign": {"agree": 2, "disagree": 0}, "on_each_pair's_order": {"agree": 1, "disagree": 0}}, "r²SCAN against r²SCAN+rVV10": {"on_each_member's_sign": {"agree": 2, "disagree": 0}, "on_each_pair's_order": {"agree": 1, "disagree": 0}, "mean_difference": -37.3, "mean_absolute_difference_as_percent_of_the_mean_size": 8.5, "mean_absolute_difference_in_changes_between_members_as_percent_of_their_mean_size": 28.7}, "PBEsol against r²SCAN+rVV10": {"on_each_member's_sign": {"agree": 2, "disagree": 0}, "on_each_pair's_order": {"agree": 1, "disagree": 0}, "mean_difference": -59.1, "mean_absolute_difference_as_percent_of_the_mean_size": 13.5, "mean_absolute_difference_in_changes_between_members_as_percent_of_their_mean_size": 13.8}, "LDA against r²SCAN+rVV10": {"on_each_member's_sign": {"agree": 2, "disagree": 0}, "on_each_pair's_order": {"agree": 1, "disagree": 0}, "mean_difference": -36.0, "mean_absolute_difference_as_percent_of_the_mean_size": 8.2, "mean_absolute_difference_in_changes_between_members_as_percent_of_their_mean_size": 44.4}, "one-shot HSE06 against r²SCAN+rVV10": {"on_each_member's_sign": {"agree": 2, "disagree": 0}, "on_each_pair's_order": {"agree": 1, "disagree": 0}, "mean_difference": -36.5, "mean_absolute_difference_as_percent_of_the_mean_size": 8.3, "mean_absolute_difference_in_changes_between_members_as_percent_of_their_mean_size": 61.4}}}, {"quantity": "the film's gap, in eV", "methods_and_checks": ["Single points, in VASP unless another code is named, on r²SCAN+rVV10 structures that the learned potential PET-MAD searched, at 0 K with static nuclei. One-shot HSE06 is HSE06's energy and levels on r²SCAN+rVV10's orbitals, without self-consistency. The crystals' ionisation energies in HSE06, one-shot or self-consistent, against 9 from photoemission on oxides and GaN: 7% off on average (our mark is 10%), and 3 are too large in size; the changes between them are 71% off (mark 50%), and 24 of 27 go the right way. This missed our marks. A search with twice the effort, from another seed, found a lower form, by over 0.02 J/m², in 3 of 34 films with an ending or moved ions that keep their phase. The largest gain was 0.09 J/m², or 8% of their mean surface energy. The records give the forms so found, but a film with no such start may have missed as much. With hydrogen on the faces, the levels depend on which of several nearly tied arrangements is lowest. In 33 of our first 94 watered films with several forms, those within 0.1 eV of each other differed by over 0.5 eV in the vacuum's step, and by up to 1.9 eV, or 30% of an ionisation energy. One-shot gaps are wider than self-consistent ones by 10% in TiO2, 32% in CeO2, and within 5% of them in our other compounds that had both."], "members": [{"member": "n = 1", "note": "The bare film that its change counts from is only metastable, 0.21 J/m² over one that has left the phase, in r²SCAN+rVV10.", "r²SCAN+rVV10": 4.38, "one-shot HSE06": 5.53, "HSE06": 5.34}, {"member": "n = 2", "note": "A film that we count as having left this phase is 0.15 J/m² lower in r²SCAN+rVV10. Its faces have over 11 μC/cm² of uncancelled charge. Any faces with which it leaves its phase are passed over, so its faces needn't be those that it has at other thicknesses. The bare film that its change counts from is only metastable, 0.21 J/m² over one that has left the phase, in r²SCAN+rVV10. It seems to have split into two opposed polar domains, so no shift is given.", "r²SCAN+rVV10": 3.74, "one-shot HSE06": 4.75}], "agreement": {"margin": 0.05, "all methods": {"on_each_member's_sign": {"agree": 2, "disagree": 0}, "on_each_pair's_order": {"agree": 1, "disagree": 0}}, "one-shot HSE06 against r²SCAN+rVV10": {"on_each_member's_sign": {"agree": 2, "disagree": 0}, "on_each_pair's_order": {"agree": 1, "disagree": 0}, "mean_difference": 1.08, "mean_absolute_difference_as_percent_of_the_mean_size": 26.6, "mean_absolute_difference_in_changes_between_members_as_percent_of_their_mean_size": 21.9}}}, {"quantity": "the energy of the change from the bare film, against free H2O at 0 K, in eV for each pair of charges", "methods_and_checks": ["Single points, in VASP unless another code is named, on r²SCAN+rVV10 structures that the learned potential PET-MAD searched, at 0 K with static nuclei. One-shot HSE06 is HSE06's energy and levels on r²SCAN+rVV10's orbitals, without self-consistency. It hasn't been checked against measurements. A search with twice the effort, from another seed, found a lower form, by over 0.02 J/m², in 3 of 34 films with an ending or moved ions that keep their phase. The largest gain was 0.09 J/m², or 8% of their mean surface energy. The records give the forms so found, but a film with no such start may have missed as much."], "members": [{"member": "n = 1", "note": "The bare film that its change counts from is only metastable, 0.21 J/m² over one that has left the phase, in r²SCAN+rVV10.", "r²SCAN+rVV10": -3.41, "r²SCAN": -3.181, "PBEsol": -2.941, "LDA": -3.217, "one-shot HSE06": -2.78, "HSE06": -2.764}, {"member": "n = 2", "note": "A film that we count as having left this phase is 0.15 J/m² lower in r²SCAN+rVV10. Its faces have over 11 μC/cm² of uncancelled charge. Any faces with which it leaves its phase are passed over, so its faces needn't be those that it has at other thicknesses. The bare film that its change counts from is only metastable, 0.21 J/m² over one that has left the phase, in r²SCAN+rVV10. It seems to have split into two opposed polar domains, so no shift is given.", "r²SCAN+rVV10": -2.036, "r²SCAN": -1.827, "PBEsol": -1.756, "LDA": -2.087, "one-shot HSE06": -1.518}], "agreement": {"margin": 0.03, "all methods": {"on_each_member's_sign": {"agree": 2, "disagree": 0}, "on_each_pair's_order": {"agree": 1, "disagree": 0}}, "r²SCAN against r²SCAN+rVV10": {"on_each_member's_sign": {"agree": 2, "disagree": 0}, "on_each_pair's_order": {"agree": 1, "disagree": 0}, "mean_difference": 0.219, "mean_absolute_difference_as_percent_of_the_mean_size": 8.0, "mean_absolute_difference_in_changes_between_members_as_percent_of_their_mean_size": 1.5}, "PBEsol against r²SCAN+rVV10": {"on_each_member's_sign": {"agree": 2, "disagree": 0}, "on_each_pair's_order": {"agree": 1, "disagree": 0}, "mean_difference": 0.375, "mean_absolute_difference_as_percent_of_the_mean_size": 13.8, "mean_absolute_difference_in_changes_between_members_as_percent_of_their_mean_size": 13.8}, "LDA against r²SCAN+rVV10": {"on_each_member's_sign": {"agree": 2, "disagree": 0}, "on_each_pair's_order": {"agree": 1, "disagree": 0}, "mean_difference": 0.071, "mean_absolute_difference_as_percent_of_the_mean_size": 4.5, "mean_absolute_difference_in_changes_between_members_as_percent_of_their_mean_size": 17.8}, "one-shot HSE06 against r²SCAN+rVV10": {"on_each_member's_sign": {"agree": 2, "disagree": 0}, "on_each_pair's_order": {"agree": 1, "disagree": 0}, "mean_difference": 0.574, "mean_absolute_difference_as_percent_of_the_mean_size": 21.1, "mean_absolute_difference_in_changes_between_members_as_percent_of_their_mean_size": 8.2}}}, {"quantity": "the vacuum's level beside the polarisation's negative face, over that beside its positive one, in eV", "methods_and_checks": ["Single points, in VASP unless another code is named, on r²SCAN+rVV10 structures that the learned potential PET-MAD searched, at 0 K with static nuclei. One-shot HSE06 is HSE06's energy and levels on r²SCAN+rVV10's orbitals, without self-consistency. It hasn't been checked against measurements. A search with twice the effort, from another seed, found a lower form, by over 0.02 J/m², in 3 of 34 films with an ending or moved ions that keep their phase. The largest gain was 0.09 J/m², or 8% of their mean surface energy. The records give the forms so found, but a film with no such start may have missed as much. With hydrogen on the faces, the levels depend on which of several nearly tied arrangements is lowest. In 33 of our first 94 watered films with several forms, those within 0.1 eV of each other differed by over 0.5 eV in the vacuum's step, and by up to 1.9 eV, or 30% of an ionisation energy."], "members": [{"member": "n = 1", "note": "The bare film that its change counts from is only metastable, 0.21 J/m² over one that has left the phase, in r²SCAN+rVV10.", "r²SCAN+rVV10": -0.14, "r²SCAN": -0.15, "PBEsol": -0.11, "LDA": -0.07}, {"member": "n = 2", "note": "A film that we count as having left this phase is 0.15 J/m² lower in r²SCAN+rVV10. Its faces have over 11 μC/cm² of uncancelled charge. Any faces with which it leaves its phase are passed over, so its faces needn't be those that it has at other thicknesses. The bare film that its change counts from is only metastable, 0.21 J/m² over one that has left the phase, in r²SCAN+rVV10. It seems to have split into two opposed polar domains, so no shift is given.", "r²SCAN+rVV10": -0.56, "r²SCAN": -0.58, "PBEsol": -0.43, "LDA": -0.36}], "agreement": {"margin": 0.05, "all methods": {"on_each_member's_sign": {"agree": 2, "disagree": 0}, "on_each_pair's_order": {"agree": 1, "disagree": 0}}, "r²SCAN against r²SCAN+rVV10": {"on_each_member's_sign": {"agree": 2, "disagree": 0}, "on_each_pair's_order": {"agree": 1, "disagree": 0}, "mean_difference": -0.015, "mean_absolute_difference_as_percent_of_the_mean_size": 4.3, "mean_absolute_difference_in_changes_between_members_as_percent_of_their_mean_size": 2.4}, "PBEsol against r²SCAN+rVV10": {"on_each_member's_sign": {"agree": 2, "disagree": 0}, "on_each_pair's_order": {"agree": 1, "disagree": 0}, "mean_difference": 0.08, "mean_absolute_difference_as_percent_of_the_mean_size": 22.9, "mean_absolute_difference_in_changes_between_members_as_percent_of_their_mean_size": 23.8}, "LDA against r²SCAN+rVV10": {"on_each_member's_sign": {"agree": 2, "disagree": 0}, "on_each_pair's_order": {"agree": 1, "disagree": 0}, "mean_difference": 0.135, "mean_absolute_difference_as_percent_of_the_mean_size": 38.6, "mean_absolute_difference_in_changes_between_members_as_percent_of_their_mean_size": 31.0}}}]}